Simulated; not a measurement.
{"formula": "Au4GaSn2Sb", "space_group": "P2/m", "property": "electric field gradients and quadrupole couplings", "method": {"name": "r²SCAN", "program": "dft", "known_error": "These runs use's own PAW data, which differ from the ground state's."}, "notes": ["The gradients are for atoms at rest. Vzz is the tensor's principal value of largest size. A coupling is the size of eQVzz/h, for the isotope's tabulated quadrupole moment Q (Stone, IAEA, INDC(NDS)-0833, 2021). A site's number counts its element's sites in the structure's order.", "Spin–orbit coupling is left out, which can move the gradients at and beside Au, Sn and Sb. In our tests it moved some heavy elements' by next to nothing, and Bi's in Bi₂Se₃ by over half."], "caution": "Some of these results are doubtful; see the notes after them.", "values": {"sites": {"Au1": {"Vzz_1e21_V_per_m2": -11.0, "asymmetry": 1.0, "isotope": "197Au", "quadrupole_coupling_size_MHz": 146, "highest_NQR_line_MHz": 84.0}, "Au2": {"Vzz_1e21_V_per_m2": -5.07, "asymmetry": 0.65, "Vzz_axis": "along its bonds to Sb and Sn", "isotope": "197Au", "quadrupole_coupling_size_MHz": 67.0, "highest_NQR_line_MHz": 35.8}, "Ga": {"Vzz_1e21_V_per_m2": -3.69, "asymmetry": 0.54, "isotope": "69Ga", "quadrupole_coupling_size_MHz": 15.3, "highest_NQR_line_MHz": 8.0}, "Sn1": {"Vzz_1e21_V_per_m2": 6.8, "asymmetry": 0.27}, "Sn2": {"Vzz_1e21_V_per_m2": 5.5, "asymmetry": 0.12}, "Sb": {"Vzz_1e21_V_per_m2": 4.36, "asymmetry": 0.66, "isotope": "121Sb", "quadrupole_coupling_size_MHz": 57.3, "highest_NQR_line_MHz": 16.0}}}, "structure": {"cell": {"a": 6.731, "b": 4.148, "c": 6.843, "beta": 112.36}, "sites": [["Au", "2m", 0.241, 0, 0.7559], ["Au", "2n", 0.2303, 0.5, 0.232], ["Ga", "1a", 0, 0, 0], ["Sn", "1f", 0, 0.5, 0.5], ["Sn", "1g", 0.5, 0, 0.5], ["Sb", "1e", 0.5, 0.5, 0]], "relaxed_in": "r²SCAN", "starting_structure": "a calculated one from the Alexandria database"}, "ground_state": {"method": "r²SCAN", "program": "dft", "energy_above_hull_meV_per_atom": 66, "magnetic_order": "none"}, "notes_on_the_results": {"notes": ["By Löwdin's projections in the DFT code, Au1's d orbitals hold 9.61 electrons, and dxy + dx²−y² − (dxz + dyz)/2 − dz² is +0.03, with z along the axis of Vzz; Au2's d orbitals hold 9.61 electrons, and dxy + dx²−y² − (dxz + dyz)/2 − dz² is +0.01, with z along the axis of Vzz. These counts move charge from anions to cations, so they compare only between sites with like neighbours, and to about 0.03 electron. A positive imbalance makes Vzz more positive, but uneven p orbitals, which aren't counted, often outweigh it.", "The gradient at Au1 and Au2 is less sure than the known error says. Those of linear gold(I) were 11 to 38% too small, and those of square-planar gold(III) up to 1.9 mm/s off, most of all where the measured one is near zero.", "At Ga, Sn1, Sn2 and Sb, a coarser mesh of k-points may change the gradient by up to a quarter, or by 0.04 × 10²¹ V/m² where it is small.", "Where the asymmetry is near 1, Vzz's sign and axis say little."]}, "run_times": {"this_property": ["r²SCAN single point with electric field gradients (8 atoms, 2,200 k-points): 74 s on 16 vCPUs (Intel Xeon).", "r²SCAN single point with electric field gradients on a coarser k-mesh as a check (8 atoms, 1,056 k-points): 40 s on 4 vCPUs (Intel Xeon).", "r²SCAN single point (8 atoms, 490 k-points): 14 s on 16 vCPUs (AMD EPYC).", "Together these used 26 vCPU-minutes."]}}